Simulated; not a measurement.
{"molecule": "ZnEt2(NCMe)", "what": "The cross section and rate for the ionisation of (acetonitrile)diethylzinc by electrons, with its polarisability, in the gas", "formula": "C6H13NZn", "ligands": {"Et": "ethyl", "NCMe": "acetonitrile"}, "about": "Each species is calculated as one molecule in vacuum, in its lowest form found. Molecules are chosen to fill series, and some have never been made.", "series": ["The ions of Zn(NCMe)X2, in the gas", "The ions of ZnEt2L (L neutral), in the gas"], "method": {"structure": "The lowest form found of the neutral, a singlet, from starts that the learned potential OrbMol-v2 proposed. It was relaxed in ωB97X-D3(BJ), in PySCF.", "cross_section": "The binary-encounter-Bethe (BEB) model of Kim and Rudd (Phys. Rev. A 50, 3954), a formula with no fitted constant, on the binding and kinetic energies of Hartree–Fock orbitals from PySCF 2.15.1. Those are in def2-TZVP. The level with the largest share (100%) of the orbital that ωB97X-D3(BJ)'s ion lacks is moved to ωB97M-V's vertical ionisation energy, as is any that lies above that, and the others keep Hartree–Fock's energies, which are often too deep. The rates depend strongly on those levels, so they're rougher than the peak. It's the total over all the ions that a collision gives, but leaves out excitation followed by autoionisation. Orbitals of like energies are listed together. Atoms beyond Ne have that basis uncontracted, and SBKJC core potentials, after Huo and Kim (Chem. Phys. Lett. 319, 576). Ionisation from those cores is left out.", "on_G₀W₀'s_levels": "The same sum, on ωB97X-D3(BJ)'s orbitals in that basis, with their binding energies from PySCF's G₀W₀ (density-fitted, by analytic continuation), and with no level moved. Each estimates a band of the photoelectron spectrum, without spin–orbit coupling, though beyond about 20 eV a real band often breaks up into satellites. Levels that DFT puts deeper than 40 eV only keep DFT's energies, and are marked so. A level's make-up is Löwdin's, in the free atoms' orbitals.", "dipole_and_polarisability": "ωB97M-V without its VV10 term, in PySCF, with all electrons in x2c-TZVPPall and diffuse functions. The polarisability is the electronic part alone, from the dipole in small static fields."}, "checks_against_measurements": ["On 13 measured peak cross sections of main-group molecules (etchants, CO2 and halides of Si, Ga, Ge and Sn), BEB on Hartree–Fock's levels is off by a mean of 1.54 Å² (20.6%), and it misses the limits that were set beforehand (20% in values, 50% in their differences, and 85% of those with the right sign). Its mean signed error is -9.8%, and its largest is 3.71 Å². Its differences between related molecules are 38% off, and 10 of the 11 that are clearly not zero have the right sign. On those 13, BEB on G₀W₀'s levels is off by 22.7%, and misses the limits too. On 7 more (alcohols, oxides of nitrogen and C2H2), which are too few to judge, the two are off by 12.5% and 20.6%, or 16.1% and 19.5% with a rough value for SiMe4.", "The rates, and the cross sections away from the peak, aren't checked.", "On 240 measured photoelectron bands up to 20 eV, of 50 small closed-shell molecules with no metal (matched in order), G₀W₀ is off by a mean of 0.24 eV (1.6%) and at most 1.0 eV, which passes the limit of 3% that was set beforehand. On 58 measured first bands of closed shells, many with heavy atoms, G₀W₀ is off by a mean of 0.15 eV (1.3%) and at most 0.5 eV, which passes the limit of 3% that was set beforehand. Radicals' aren't checked.", "On 16 measured polarisabilities (of hydrides, halides, three metallocenes and OsO4), ωB97M-V is off by a mean of 0.31 Å³ (3.6%), which passes the limit of 6% that was set beforehand, as do its trends. It had no case like this one, so this counts as unchecked."], "vertical_ionisation_energy_eV": {"ωB97M-V": 7.89, "PBE0-D3(BJ)": 7.58, "r²SCAN-D4": 7.44, "B2GP-PLYP-D3(BJ)": 7.77}, "Hartree–Fock_orbitals_[binding_eV,kinetic_eV,electrons]": [[8.5, 32.9, 2, "moved to the ionisation energy"], [10.0, 36.1, 2], [12.1, 28.9, 4], [12.6, 35.5, 2], [12.8, 31.5, 2], [13.5, 37.6, 4], [14.5, 33.5, 2], [14.6, 27.0, 2], [15.1, 26.6, 4], [16.7, 52.3, 2], [17.6, 26.6, 4], [19.4, 184.8, 2], [19.6, 119.3, 2], [20.1, 287.9, 8], [21.4, 48.3, 2], [21.7, 70.6, 2], [26.4, 35.1, 4], [28.8, 38.3, 2], [34.2, 60.4, 2], [104.6, 151.2, 6], [156.9, 79.2, 2], [305.3, 435.9, 12], [424.4, 602.1, 2]], "BEB_cross_section_Å²": {"8 eV": 0.0248, "10 eV": 0.497, "12 eV": 1.18, "15 eV": 3.13, "20 eV": 7.47, "30 eV": 14.0, "50 eV": 19.4, "70 eV": 20.7, "100 eV": 20.3, "200 eV": 16.4, "500 eV": 9.95, "1000 eV": 6.16}, "its_peak": {"eV": 76, "Å²": 20.7}, "BEB_rate_coefficient_for_Maxwellian_electrons_m³_per_s": {"kT = 2 eV": {"value": 7.3e-16, "with_the_methods'_highest_and_lowest_ionisation_energies": [7.3e-16, 9.1e-16]}, "kT = 3 eV": {"value": 4.9e-15, "with_the_methods'_highest_and_lowest_ionisation_energies": [4.9e-15, 5.5e-15]}, "kT = 5 eV": {"value": 2.9e-14, "with_the_methods'_highest_and_lowest_ionisation_energies": [2.9e-14, 3e-14]}, "kT = 10 eV": {"value": 1.4e-13, "with_the_methods'_highest_and_lowest_ionisation_energies": [1.4e-13, 1.5e-13]}}, "on_G₀W₀'s_levels": {"G₀W₀_levels_[binding_eV,kinetic_eV,electrons,make-up]": [[8.0, 34.5, 2, "80% C 2p"], [9.5, 45.1, 2, "51% C 2p, 25% Zn 4s"], [11.5, 36.0, 2, "49% C 2p, 47% H 1s"], [11.6, 28.9, 2, "51% C 2p, 47% H 1s"], [11.8, 44.8, 2, "73% C 2p, 21% H 1s"], [12.0, 32.7, 2, "77% C 2p"], [13.1, 40.3, 4, "45% N 2p, 42% C 2p"], [13.4, 57.9, 2, "46% C 2p, 23% H 1s"], [13.7, 36.9, 2, "61% C 2p, 29% H 1s"], [14.1, 60.4, 2, "54% C 2p, 28% H 1s"], [14.2, 29.6, 2, "60% C 2p, 29% H 1s"], [14.7, 101.4, 2, "32% N 2p, 23% C 2p"], [15.4, 253.1, 4, "83% Zn 3d"], [15.4, 290.3, 4, "96% Zn 3d"], [15.7, 235.8, 2, "75% Zn 3d"], [16.7, 27.6, 4, "63% C 2p, 27% H 1s"], [18.1, 41.3, 2, "54% C 2p"], [19.0, 35.9, 2, "39% C 2s, 37% H 1s"], [19.2, 41.8, 2, "38% C 2s, 34% H 1s"], [23.0, 35.5, 4, "60% C 2s, 30% H 1s"], [25.6, 39.8, 2, "47% C 2s, 24% C 2p"], [29.3, 61.3, 2, "42% N 2s, 31% C 2s"], [89.0, 150.6, 6, "100% Zn 3p", "DFT's"], [136.3, 78.8, 2, "99% Zn 3s", "DFT's"], [279.4, 435.5, 12, "99% C 1s", "DFT's"], [392.9, 601.3, 2, "99% N 1s", "DFT's"]], "BEB_cross_section_Å²": {"10 eV": 0.479, "12 eV": 1.23, "15 eV": 3.58, "20 eV": 8.29, "30 eV": 15.3, "50 eV": 21.1, "70 eV": 22.5, "100 eV": 22.1, "200 eV": 18.0, "500 eV": 11.0, "1000 eV": 6.85}, "its_peak": {"eV": 77, "Å²": 22.5}, "BEB_rate_coefficient_for_Maxwellian_electrons_m³_per_s": {"kT = 2 eV": 7.6e-16, "kT = 3 eV": 5.2e-15, "kT = 5 eV": 3.1e-14, "kT = 10 eV": 1.6e-13}, "agreement": "Its first level, at 8.04 eV, is 2% above ωB97M-V's vertical ionisation energy. Its peak is 9% above that on Hartree–Fock's levels, and its rate at kT = 3 eV is 8% above theirs."}, "in_ωB97M-V": {"dipole_moment_D": 5.96, "mean_polarisability_Å³": 16.2}, "atoms_in_ωB97X-D3(BJ)_Å": "Zn 0.000 0.000 0.000; C -1.563 -1.694 1.864; C -0.811 -0.358 1.758; H -2.037 -1.841 2.851; H -2.364 -1.772 1.108; H -0.892 -2.556 1.702; H -1.507 0.472 1.985; H -0.035 -0.308 2.543; C 1.109 -0.567 -2.686; C 1.172 0.433 -1.521; H 1.748 -0.271 -3.538; H 0.082 -0.672 -3.076; H 1.435 -1.576 -2.379; H 0.894 1.440 -1.887; H 2.216 0.530 -1.172; C -4.378 -0.759 -2.496; C -3.095 -0.522 -1.832; N -2.090 -0.338 -1.311; H -5.020 -1.375 -1.851; H -4.876 0.200 -2.692; H -4.212 -1.282 -3.448", "run_times": ["ωB97X-D3(BJ) relaxations of a neutral species, with its vibrations, and its single points in four functionals and with spin–orbit coupling, and its ions at that structure, its Hartree–Fock orbitals and its dipole in small fields, in PySCF (21 atoms): 1,045 s on 8 vCPUs (AMD EPYC).", "ωB97X-D3(BJ) single points of a neutral and its cation, with the neutral's Hartree–Fock orbitals and G0W0 levels, in PySCF (21 atoms): 289 s on 8 vCPUs (AMD EPYC)."]}